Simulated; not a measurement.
{"formula": "Hf", "space_group": "Fm-3m", "property": "relaxed structure and formation energy", "method": {"name": "r²SCAN", "program": "dft", "known_error": "On elements in our tests, it missed measured volumes by 1.5% on average. Its competing phases and elements may have used any of our builds. Put on one zero, their energies agreed within 0.13 meV per atom in nine of ten, but about one magnetic run in fifty ended in another state."}, "notes": ["A learned potential took the relaxation's first steps, and DFT finished it. No distortion of lower symmetry was looked for, except any that an order of spins or orbitals brings, so the crystal may be unstable against one.", "The values with spin–orbit coupling rest on a further run, with no atom moved. All the others leave it out.", "The hull is built from a list of measured and predicted phases of these elements, in the same method. Most of those were relaxed by a learned potential and then loosely by DFT, which in a few left the potential's cell as it was.", "In our tests the cohesive energies of 22 transition metals missed by 0.4 eV per atom on average, and a compound carries its elements' errors in proportion.", "The states at the Fermi level are averaged over about 0.1 eV.", "The formation energy is relative to hcp Hf.", "A real form can lie above another if it is made at high pressure or temperature. DFT can also misrank two forms, as r²SCAN puts rutile above anatase, and hcp Co above bcc."], "structure": {"cell": {"a": 4.477}, "sites": [["Hf", "4a", 0, 0, 0]], "relaxed_in": "r²SCAN", "before_relaxation": {"source": "a calculated one from the Alexandria database", "space_group": "Fm-3m", "cell": {"a": 4.471}, "sites": [["Hf", "4a", 0, 0, 0]]}}, "values": {"formation_energy_eV_per_atom": 0.085, "energy_above_hull_meV_per_atom": 85, "cohesive_energy_eV_per_atom": 6.28, "band_gap_eV": 0.0, "states_at_fermi_level_per_eV_per_atom": 1.34, "unenhanced_sommerfeld_coefficient_mJ_per_K2_per_mol_of_atoms": 3.17, "density_g_per_cm3": 13.21, "volume_Å3_per_atom": 22.43, "magnetic_order": "none", "formation_energy_with_spin_orbit_eV_per_atom": 0.083, "band_gap_with_spin_orbit_eV": 0.0, "states_at_fermi_level_with_spin_orbit_per_eV_per_atom": 1.35, "dimensions_of_bonding": 3, "is_polar": false, "nearest_neighbours_Å": {"Hf–Hf": 3.17}, "neighbours": {"Hf": "12 Hf at 3.17 Å [cuboctahedron]"}}, "measured": ["Measured on Hf (P63/mmc): Sommerfeld coefficient 2.15 mJ/(K²·mol of atoms).", "Measured on Hf (P63/mmc): Sommerfeld coefficient 2.16 mJ/(K²·mol of atoms) (normal state, critically selected value, low-temperature calorimetry).", "Measured on Hf (hcp, P63/mmc): band gap 0 eV (a metal, no gap).", "Measured on Hf (P63/mmc): cohesive energy 619 kJ/mol (atomisation enthalpy).", "Measured on Hf (hexagonal, P63/mmc): cohesive energy 6.44 eV per atom.", "Measured on Hf (P63/mmc): cohesive energy 619.4 kJ/mol.", "Measured on Hf (hcp (A3 type), P63/mmc): density 13.3 g/cm³ (293 K, X-ray density).", "Measured on Hf (α, P63/mmc): density 13.3 g/cm³.", "Measured on Hf (alpha, hcp, P63/mmc): density 13.09 g/cm³.", "Measured on Hf (P63/mmc): volume 22.35 Å³/atom (diffraction).", "Measured on Hf (P63/mmc): volume 22.38 Å³/atom (diffraction)."], "notes_on_the_results": {"notes": ["Another structure of this formula, a measured one (COD 1539076) in space group P6_3/mmc, lies 85 meV per atom below the crystal. That structure has a formation energy of 0.000 eV per atom and 22.4 Å³ per atom, and is listed with 2 atoms in its primitive cell. On its own mesh of k-points, that structure's gap is zero in r²SCAN.", "The relaxed crystal is itself among the listed phases, one from the Materials Project, and the Materials Project or the COD lists a sample in its space group.", "No lower state came from starting with parallel or opposed spins. The first, coarse run had moments, which died in the relaxation."]}, "run_times": {"relaxation_and_ground_state": ["The learned potential PET-MAD, first guess at the structure, which DFT may not use (1 atom): 11 s on 4 vCPUs (AMD EPYC).", "r²SCAN single point, 6 runs: from 4 s (1 atom, 7×7×7 k-mesh, spin-polarised) to 7 s (2 atoms, 1,372 k-points, spin-polarised, light settings) on 4 vCPUs (AMD EPYC), summing to 30 s.", "r²SCAN relaxation, 3 runs (1 atom): from 8 s (21×21×21 k-mesh, 5 steps) to 9 s (16×16×16 k-mesh, spin-polarised, 3 steps) on 4 vCPUs (AMD EPYC), summing to 26 s.", "r²SCAN single point with band energies (1 atom, 2,000 k-points, bands at 298 k-points): 6 s on 4 vCPUs (AMD EPYC).", "r²SCAN single point with density of states (1 atom, 18×18×18 k-mesh): 7 s on 4 vCPUs (AMD EPYC).", "r²SCAN+SOC single point with density of states (1 atom, 18×18×18 k-mesh): 11 s on 4 vCPUs (AMD EPYC).", "Together these used 6.1 vCPU-minutes."]}}